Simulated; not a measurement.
{"film": "HfSi", "face": "HfSi(210)", "precursor": "HfCpCl3", "co_reactants": ["SiH3CH3"], "abbreviations": {"CpH": "cyclopentadiene, C5H6", "Cp": "cyclopentadienyl, C5H5"}, "about": "A calculated cycle of thermal atomic layer deposition (ALD), in growth on one face of the film itself, so it says nothing of nucleation on another material. Its values are calculated, and use a measurement only where they say so. The precursor and the process may never have been tried, and volatility wasn't calculated. * marks an adsorbed species, (g) a gas and (s) a solid. Formulas show which atoms are joined, and no multiple bonds.", "caveat": "In rev-vdW-DF2's tests of this slab with Cl, CO and an adatom, a finer k-mesh than the energies' moved an energy of adsorption by up to 0.004 eV (0.2%), a wider cell (where the site was the same) by 0.009 eV (0.5%), and more held layers by 0.07 eV (4.1%), where the percentages are of those energies' mean size.", "series": ["Thermal ALD on HfSi(210) with SiH3CH3, in which the metal's precursor changes", "Thermal ALD on HfSi(210) from HfCpCl3, in which the co-reactant changes", "Thermal ALD from HfCpCl3 and SiH3CH3, in which the film or its face changes"], "conditions": "HfCpCl3 at 10 Pa for 2 s, then SiH3CH3 at 100 Pa for 10 s, each followed by 5 s in vacuum.", "method": {"slab": "The slab was cut from the crystal at rev-vdW-DF2's lattice (a = 6.878, b = 3.778, c = 5.234 Å), and is 6.0 Å thick, with its lowest 42% of atoms held and Si outermost. In rev-vdW-DF2 it had the lowest surface energy of 39 endings of 9 low-index faces that aren't polar, each in its smallest cell, at chemical potentials midway between those of the film's equilibria with its two neighbouring solids.", "dft": "Plane-wave PAW DFT in our DFT code. Each adsorbed fragment and each step was calculated alone on a slab about 11 to 14 Å wide. Learned potentials proposed poses and paths, and rev-vdW-DF2 gave the structures and the adsorbates' harmonic vibrations. r²SCAN+rVV10, optB88-vdW and RPBE are single points on those. optB88-vdW is close kin to rev-vdW-DF2, so their agreement shows little. RPBE has no dispersion, and can leave a molecule unbound on those structures, which acts as a false barrier to its landing, so its kinetics means little for bulky precursors.", "network": "The steps were listed by rule: the loss of each ligand, the scissions of small fragments, chosen transfers of H and of ligands, and the ways to volatile products. A step outside that list may be faster. A metal complex or silane that any of our cycles doses is taken only in the pose in which it lands, even where a step makes it on the face. Some have a form that is lower by 0.2 to about 2 eV, so such a step can be far too slow. A larger ligand breaks down only by the one or two routes that a rough search with the learned potential PET-MAD found easiest, and takes H in one order. That choice matters: for one Ru precursor, adding other cycles' carbon fragments cut the growth 7 to 600 times, and the precursor's own deposition thousands of times.", "rates": "Harmonic transition-state theory, on the adsorbates' own modes less a saddle's lowest, with those under 50 cm⁻¹ raised to that, and ideal gases with their full entropy. There's no tunnelling, and equivalent paths count once. Diffusion and a molecule's landing in its adsorbed state are assumed to have no barrier. An atom joins or leaves a solid, with no barrier, as a bare adatom. On a flat face a lone one usually lies well above the solid, so the last ligand may leave more easily at a real step or island. A metal atom can also do so with one of the face's O, as at a kink, and in a further run with one halogen. Either can give etching, which may or may not be real. Where DFT's layers of a compound film's own elements, or of Al or Zn, gather into islands, atoms also pass straight between those and the solids, which can speed etching as well as growth, though a step's values are a lone adatom's. Other atoms first have to leave theirs.", "simulation": "Our own mean-field rate equations, with 15 sites a nm² and nothing fitted to measurements, ran from the clean face for up to 100 cycles. Residues can go on building up for thousands, so even a growth that isn't marked as still changing may later fall, or stop. By-products never return, one with a metal, Si or B but no C or H leaves no faster than its vapour pressure in that functional allows (where it isn't also a reactant, and the calculated solids and 100 Pa of O2 can make it up; RPBE's is often many powers of ten above the others', and can give false etching), and the face keeps its structure. In a cycle, residues stay on top and block the face, and a solid that their chemical potentials favour is only noted. The precursor was also run by itself, on the steps that all its cycles on this face share, and once more with its metal's carbides, nitrides, oxides and phosphides free to grow and one atomic layer of the film within reach. Any carbon of its own can also become graphite, with no barrier, in a third such run, and in no other. In those three its own O, and its N except on a nitride, are crowded as its other fragments are. No other solid has a surface of its own, so the model can miss the growth of an oxide that ends a real window. The cycles ended sooner only where they repeated exactly, or were very slow to integrate. Any others are marked as still changing if their deposit varied by over 5% plus 0.005 atoms a nm² in the last 30, unless they swing. A swing's mean can depend on the time steps. The metal and each calculated compound of the film's two elements can grow, with no barrier to nucleation or to mixing, though a bare metal atom reaches a compound only through its pure solid, and one atomic layer of the earlier film can react in each cycle, or in the whole of a reactant's run by itself. Many windows rest on that depth. Si or B that nothing takes up stays adsorbed, so its dose limits itself by assumption. Bare foreign adatoms that are under 1e-20 a site name no solid, unless the face also holds islands of them, or bare carbon chains.", "crowding": "A fragment's binding weakens as in DFT's layers of it, or of one with the same two or more atoms other than H, and steeply beyond the densest, which a small cell can make too sharp for a large ligand. Any other, and NH3, is raised by the layer's spreading pressure times its van der Waals footprint, and if it's volatile by at most its binding. Any attraction in DFT's layers is left out, unless single atoms gather into islands. A gas with a calculated vapour pressure counts as volatile above 1e-4 Pa, a sharp switch that can itself start or stop the growth. Only this cycle's own layers lend their curves, so another cycle on this face may crowd the same fragment differently. A molecule that may lie on top of the layer takes almost no room, so one that evaporates slowly can pile up past a layer. A metal complex's saddle is raised as its reactants are, and any other by the mean of its two sides. There are no hydrogen bonds between unlike species, so NH3 and H2O are hindered too much. In 5678 of our rev-vdW-DF2 calculations of a fragment or a saddle in a layer of another, made after this rule was chosen, the mean rise was 0.52 eV, and 0.80 eV by this rule, whose mean error was 0.50 eV (77% of the rises' mean size). 40% of those layers were of O, CO, Cl or F, and 75% on pure metals. A full layer can jam, since a step's products need their whole size in it, which can give a false lack of growth. Growth can be very sensitive to those sizes: making one residue 7% smaller cut one cycle's a hundredfold, and giving fragments that differ only in H their own sizes, in place of one, moved some onsets by over 200 K, in several functionals alike. The model also assumes that H crowds only H, that bare metal atoms crowd only each other, that a co-reactant's own O, N, halogen, Si, B, Al or Zn species crowd only each other (but for O beside a halide or oxide precursor), and that all the rest crowd each other. In DFT's layers those groups do crowd each other. The assumption stands in for a real layer's defects and for reactions on top of it, so the groups' amounts can add up to more than a real face holds. One further run has a single group. Where a layer was calculated in two cells, and its lone fragment binds more strongly in the wider one than in the narrower, that gain is left out, as is any smaller repulsion."}, "checks_against_measurements": ["This model missed our pass mark against published processes (70% of each outcome right, and temperatures within 50 K, better than guessing their median and 75% in order). So did an earlier version, whose cases guided its changes. It ran at its own doses, on flat faces, and is fitted to no case, but wasn't built blind to any. Growth counted, self-limited or not, at any temperature that the paper tried, unless one foreign solid stayed favoured. The figures are rev-vdW-DF2's. Its new cases are too few for a pass. Of 6 processes that grew the metal, it grew it in 3, but all of those are just old cases with one more dose. In 6 that grew an oxide or a nitride, it grew no metal, but nothing else either. For 7 precursors, its temperatures of decomposition were a mean 219 K from the published ones (42% of the absolute temperature; +162 K with its sign), or 120 K (23%; +40 K) if their carbon can become graphite, against 85 K for guessing their median. Many of the published ones are only upper bounds, and one is disputed. On the old cases, which are no test of the changes, it grew the metal in 19 of the 24 that did (RPBE in 4, and rev-vdW-DF2 in 2 if every adsorbate crowds every other), and wrongly in 3 of the 11 that didn't. It was off by 78 K (16%; +58 K) in 18 lowest reported temperatures of growth, against 47 K for guessing, and by 267 K (50%; +255 K) in 8 of decomposition, or 126 K (24%; +37 K) with graphite, against 86 K. Temperatures outside 50 to 650 °C count as those ends, and without graphite 9 of the 15 precursors didn't decompose below 650 °C. Most of the processes that grew the metal burn the ligands of Ru, Rh or Ir, and none confirms the model's growth from a chloride, or of a silicide or an aluminide.", "The model also missed our pass mark on published processes for Co, Cu, Ni, Pt, W and four nitrides, with no silicide or aluminide among them. They were listed beforehand, but the model was then changed after runs on closely related cycles, and a few weren't calculated. In rev-vdW-DF2 it grew the metal in 13 of 15 that did (7 if every adsorbate crowds every other, and 4 in RPBE), though two of those were only a Cu precursor's own decomposition. The count stayed at 13 until more of nitrogen's steps were added, which made it 14, but that came after these results had been seen, so the gain is no test. It grew the metal in just 2 of 12 more that had been set aside as poorer tests. It grew a conducting nitride in 2 of 10 that did, and only from 450 °C. Of 28 that gave an oxide, another nitride or nothing, it wrongly grew the conductor in 11 (4 with that crowding), and nothing in 14. With O₂ or O₃ as the only co-reactant, all 12 processes of Co, Cu, Ni and W really gave oxides, but it gave the metal in 7. It was off by a mean 122 K (23% of the absolute temperature; +89 K with its sign) in 11 lowest reported temperatures of growth, most of all on the nitrides, against 79 K for guessing their median. In 11 temperatures of decomposition, many only bounds and none on Cu or Ni, it was off by 264 K (51%; +264 K), or 135 K (26%; +84 K) with graphite, against 66 K. Those figures count as 650 °C the 2 that didn't grow below that, and the 7 that didn't decompose (1 with graphite).", "Against the tabulated enthalpies of 26 whole reactions of 12 precursors (halides, carbonyls and RuO₄), for each molecule of precursor, the mean absolute error was 1.57 eV (47% of the mean size) in rev-vdW-DF2, 1.59 (47%) in r²SCAN+rVV10, 1.94 (57%) in optB88-vdW and 1.76 (52%) in RPBE. Every one was too far uphill in every method, so the methods' spread doesn't show this error. VASP repeated three of them in all but RPBE, and was a further 0.05 to 0.36 eV uphill (2% to 13% of the error). In rev-vdW-DF2, 93 differences between them of over 0.3 eV (5.1 on average) were 15% off, and 95% had the right sign. So rev-vdW-DF2 missed our pass mark (0.5 eV and 15%). For 3 that burn two precursors' ligands, the mean absolute error was 5.53 eV (8.9% of the mean size) in rev-vdW-DF2, 4.46 (7.1%) in r²SCAN+rVV10, 5.67 (9.1%) in optB88-vdW and 4.88 (7.8%) in RPBE. So rev-vdW-DF2 missed our pass mark (the same).", "Against 15 barriers of small molecules on Ru, Rh, Ir and NiAl, derived from measurements (three are those of functionals that match molecular beams, one of them RPBE), the mean absolute error was 0.41 eV (46% of the mean size) in rev-vdW-DF2, 0.50 (55%) in r²SCAN+rVV10, 0.35 (39%) in optB88-vdW and 0.16 (18%) in RPBE. On average rev-vdW-DF2 put the 7 from the gas 0.56 eV (77%) too low, the 5 splittings on the surface 0.29 eV (31%) too low and the 3 recombinations 0.28 eV (22%) too high. In rev-vdW-DF2, 29 differences between them of over 0.2 eV (0.87 on average) were 58% off, and 86% had the right sign. So rev-vdW-DF2 missed our pass mark (0.2 eV and 25%, with differences under 50% off and 85% right in sign). RPBE met it. Trends between faces are barely tested. No measured case had a halogen, a precursor or a large ligand, or was on Mo or a silicide.", "Against 9 binding energies of H, O and small molecules on Ru, Rh and Ir, derived from measurements, the mean absolute error was 0.33 eV (29% of the mean size) in rev-vdW-DF2, 0.49 (43%) in r²SCAN+rVV10, 0.33 (29%) in optB88-vdW and 0.29 (25%) in RPBE. In rev-vdW-DF2, all of them were too strong. RPBE's error is mostly that of NH₃ and two alkanes, which it binds too weakly or not at all. In rev-vdW-DF2, 7 differences between them of over 0.2 eV (0.61 on average) were 25% off, and 100% had the right sign. So rev-vdW-DF2 missed our pass mark (0.2 eV and 25%, with differences under 50% off and 85% right in sign). Trends between faces are barely tested. No measured case had a halogen, a precursor or a large ligand, or was on Mo or a compound."], "this_network": {"fragments": 81, "steps": {"with a saddle": 110, "with no saddle on their lowest proposed path": 2, "with an estimated top": 3, "dropped, since a fragment of theirs falls apart by itself": 2, "left out for want of a value": 1}, "layers": 14, "left_out": ["SiCl* + H* → HCl* + Si*"]}, "how_steps_are_given": "Each functional's list is the reaction energy and the barrier (electronic, in eV), and log10 of the rate constant per second at 200, 300 and 400 °C. All are for the bare face, and count from reactants that lie apart, so crowding changes them. A rate is the constant times each reactant's coverage, and a landing's is for one site at its dose's pressure. The bonds and the prefactor are rev-vdW-DF2's, and the prefactor goes with the electronic barrier at 300 °C. The lists of fastest steps rank only scissions, chosen transfers and desorption, and not additions or most other reverse steps, which may be faster.", "cycle": {"simulation": "rev-vdW-DF2's at 400 °C", "outcome": "no growth of HfSi, with solid SiC favoured", "route": "A closed route for one unit of film, which doesn't run at any useful rate. It's pieced together from the commonest steps in any of that simulation's cycles, with a preference for taking up a co-reactant and for ordinary by-products. It builds more of a large ligand than it takes up, by running that ligand's breakdown backwards. That is unlikely to be real, as the listed steps can make few other large molecules.", "net": {"reaction": "HfCpCl3(g) + SiH3CH3(g) → HfSi(s) + 8/7 CpH(g) + 2/7 CH4(g) + 3 HCl(g)", "electronic energy, and free energy at 200, 300 and 400 °C with each gas at 1 bar, in eV": {"rev-vdW-DF2": [4.35, 2.87, 2.59, 2.3], "r²SCAN+rVV10": [4.72, 3.24, 2.95, 2.67], "optB88-vdW": [4.76, 3.28, 3.0, 2.71], "RPBE": [4.28, 2.8, 2.51, 2.23]}, "agreement": "The functionals agree on the sign at 300 °C, where they differ by up to 0.49 eV, or 18% of its mean size."}, "doses": [{"dose": "HfCpCl3", "sum": "HfCpCl3(g) + CHCHC* → Hf(cyclo[CCHCHCHCH])* + 3 HCl(g) + 3/2 C2*", "steps": [{"step": "HfCpCl3(g) → HfCpCl3*", "rev-vdW-DF2": [-2.38, 0.0, 3.6, 3.6, 3.6], "r²SCAN+rVV10": [-2.48, 0.0, 3.6, 3.6, 3.6], "optB88-vdW": [-2.4, 0.0, 3.6, 3.6, 3.6], "RPBE": [-0.47, 0.0, 1.7, 1.1, 0.7]}, {"step": "HfCpCl3* → HfCpCl2* + Cl*", "rev-vdW-DF2": [-0.31, 0.38, 8.9, 9.5, 10.0], "r²SCAN+rVV10": [-0.36, 0.45, 8.1, 8.9, 9.5], "optB88-vdW": [-0.34, 0.41, 8.5, 9.2, 9.7], "RPBE": [-0.62, 0.53, 7.2, 8.2, 8.8], "bonds_at_the_saddle": "Hf–Cl 3.20 Å", "log10_prefactor": 12.8}, {"step": "HfCpCl2* → HfCpCl* + Cl*", "rev-vdW-DF2": [0.42, 0.61, 6.3, 7.4, 8.2], "r²SCAN+rVV10": [0.49, 0.71, 5.2, 6.5, 7.4], "optB88-vdW": [0.45, 0.66, 5.8, 7.0, 7.8], "RPBE": [0.38, 0.76, 4.7, 6.0, 7.0], "bonds_at_the_saddle": "Hf–Cl 3.57 Å", "log10_prefactor": 12.7}, {"step": "HfCpCl* → Hf(Cp)* + Cl*", "rev-vdW-DF2": [0.94, 1.25, 0.0, 2.3, 4.0], "r²SCAN+rVV10": [1.08, 1.39, -1.5, 1.1, 2.9], "optB88-vdW": [0.91, 1.23, 0.3, 2.5, 4.2], "RPBE": [0.8, 1.1, 1.5, 3.6, 5.1], "bonds_at_the_saddle": "Hf–Cl 3.47 Å", "log10_prefactor": 13.3}, {"step": "Hf(Cp)* → Hf(cyclo[CCHCHCHCH])* + H*", "rev-vdW-DF2": [0.33, 0.95, 3.8, 5.4, 6.4], "r²SCAN+rVV10": [0.35, 1.0, 3.3, 4.9, 6.1], "optB88-vdW": [0.44, 1.0, 3.3, 4.9, 6.0], "RPBE": [0.77, 1.07, 2.6, 4.3, 5.5], "bonds_at_the_saddle": "C–H 1.63 Å", "log10_prefactor": 13.7}, {"step": "CHCHC* → CHC* + CH*", "rev-vdW-DF2": [0.7, 1.68, -3.4, -0.3, 1.8], "r²SCAN+rVV10": [0.64, 1.76, -4.2, -1.1, 1.2], "optB88-vdW": [0.69, 1.66, -3.2, -0.2, 1.9], "RPBE": [0.67, 1.62, -2.7, 0.2, 2.2], "bonds_at_the_saddle": "C–C 2.09 Å", "log10_prefactor": 14.4}, {"step": "CHC* → C2* + H*", "rev-vdW-DF2": [0.2, 1.01, 3.7, 5.4, 6.6], "r²SCAN+rVV10": [0.22, 1.11, 2.7, 4.5, 5.9], "optB88-vdW": [0.2, 1.0, 3.8, 5.5, 6.7], "RPBE": [0.35, 1.17, 2.1, 4.0, 5.4], "bonds_at_the_saddle": "C–H 1.87 Å", "log10_prefactor": 14.3}, {"step": "CH* → C* + H*", "rev-vdW-DF2": [0.78, 1.69, -3.8, -0.9, 1.2], "r²SCAN+rVV10": [0.95, 1.84, -5.4, -2.1, 0.1], "optB88-vdW": [0.75, 1.73, -4.2, -1.2, 0.9], "RPBE": [1.01, 1.78, -4.7, -1.6, 0.6], "bonds_at_the_saddle": "C–H 1.79 Å", "log10_prefactor": 14.0}, {"step": "Cl* + H* → HCl(g)", "times": "3", "note": "No minimum was found for HCl*, whose pieces stand for it.", "rev-vdW-DF2": [1.99, 1.99, -5.9, -2.2, 0.3], "r²SCAN+rVV10": [2.1, 2.1, -7.0, -3.1, -0.4], "optB88-vdW": [2.07, 2.07, -6.7, -2.9, -0.2], "RPBE": [1.53, 1.53, -0.9, 1.9, 3.8], "log10_prefactor": 15.3}, {"step": "2 C* → C2*", "times": "1/2", "rev-vdW-DF2": [-0.84, 0.83, 4.7, 6.2, 7.3], "r²SCAN+rVV10": [-1.08, 0.84, 4.5, 6.1, 7.2], "optB88-vdW": [-0.7, 0.85, 4.5, 6.1, 7.1], "RPBE": [-1.08, 0.67, 6.4, 7.6, 8.4], "bonds_at_the_saddle": "C–C 2.42 Å", "log10_prefactor": 13.5}]}, {"dose": "SiH3CH3", "sum": "Hf(cyclo[CCHCHCHCH])* + SiH3CH3(g) + 3/2 C2* → HfSi(s) + 8/7 CpH(g) + CHCHC* + 2/7 CH4(g)", "steps": [{"step": "SiH3CH3(g) → SiH3CH3*", "rev-vdW-DF2": [-1.26, 0.0, 5.1, 5.0, 5.0], "r²SCAN+rVV10": [-1.35, 0.0, 5.1, 5.0, 5.0], "optB88-vdW": [-1.2, 0.0, 5.1, 5.0, 5.0], "RPBE": [-0.49, 0.0, 5.1, 5.0, 4.9]}, {"step": "SiH3CH3* → SiH2CH3* + H*", "rev-vdW-DF2": [-0.11, 0.19, 11.6, 11.9, 12.1], "r²SCAN+rVV10": [-0.12, 0.21, 11.4, 11.7, 11.9], "optB88-vdW": [-0.04, 0.21, 11.4, 11.7, 11.9], "RPBE": [-0.06, 0.2, 11.5, 11.8, 12.0], "bonds_at_the_saddle": "Si–H 1.87 Å", "log10_prefactor": 13.6}, {"step": "SiH2CH3* → SiHCH3* + H*", "rev-vdW-DF2": [0.12, 0.27, 10.8, 11.2, 11.6], "r²SCAN+rVV10": [0.17, 0.31, 10.4, 10.9, 11.3], "optB88-vdW": [0.13, 0.3, 10.5, 11.0, 11.3], "RPBE": [0.16, 0.3, 10.6, 11.0, 11.4], "bonds_at_the_saddle": "Si–H 2.00 Å", "log10_prefactor": 13.7}, {"step": "SiHCH3* → SiCH3* + H*", "rev-vdW-DF2": [0.52, 0.57, 8.2, 9.2, 9.9], "r²SCAN+rVV10": [0.55, 0.6, 7.9, 8.9, 9.6], "optB88-vdW": [0.6, 0.62, 7.6, 8.7, 9.4], "RPBE": [0.64, 0.64, 7.3, 8.5, 9.3], "bonds_at_the_saddle": "Si–H 2.17 Å", "log10_prefactor": 14.1}, {"step": "SiCH3* → CH3* + Si*", "rev-vdW-DF2": [0.18, 0.69, 5.4, 6.6, 7.5], "r²SCAN+rVV10": [0.19, 0.78, 4.5, 5.8, 6.8], "optB88-vdW": [0.23, 0.68, 5.5, 6.7, 7.5], "RPBE": [0.41, 0.76, 4.7, 6.0, 6.9], "bonds_at_the_saddle": "C–Si 2.55 Å", "log10_prefactor": 12.7}, {"step": "C2* → 2 C*", "times": "5/14", "rev-vdW-DF2": [0.84, 1.67, -3.7, -0.7, 1.4], "r²SCAN+rVV10": [1.08, 1.93, -6.5, -3.0, -0.6], "optB88-vdW": [0.7, 1.54, -2.4, 0.4, 2.3], "RPBE": [1.08, 1.75, -4.7, -1.5, 0.8], "bonds_at_the_saddle": "C–C 2.42 Å", "log10_prefactor": 13.9}, {"step": "CH3* → CH2* + H*", "times": "5/7", "rev-vdW-DF2": [-0.16, 0.82, 5.8, 7.1, 8.0], "r²SCAN+rVV10": [-0.17, 0.91, 4.8, 6.3, 7.3], "optB88-vdW": [-0.16, 0.85, 5.5, 6.8, 7.8], "RPBE": [-0.04, 0.89, 5.0, 6.4, 7.4], "bonds_at_the_saddle": "C–H 1.71 Å", "log10_prefactor": 14.3}, {"step": "CH2* → CH* + H*", "times": "5/7", "rev-vdW-DF2": [0.26, 0.97, 3.9, 5.5, 6.6], "r²SCAN+rVV10": [0.28, 1.06, 2.9, 4.7, 6.0], "optB88-vdW": [0.25, 1.0, 3.5, 5.2, 6.4], "RPBE": [0.31, 0.99, 3.6, 5.3, 6.5], "bonds_at_the_saddle": "C–H 1.73 Å", "log10_prefactor": 14.0}, {"step": "Hf(cyclo[CCHCHCHCH])* + H* → Hf(Cp)*", "rev-vdW-DF2": [-0.33, 0.62, 6.4, 7.6, 8.4], "r²SCAN+rVV10": [-0.35, 0.65, 6.1, 7.4, 8.2], "optB88-vdW": [-0.44, 0.56, 7.1, 8.1, 8.9], "RPBE": [-0.77, 0.29, 9.9, 10.5, 10.9], "bonds_at_the_saddle": "C–H 1.63 Å", "log10_prefactor": 13.1}, {"step": "Hf(Cp)* → Hf* + (Cp)*", "rev-vdW-DF2": [1.49, 2.06, -8.5, -4.7, -2.0], "r²SCAN+rVV10": [1.83, 2.36, -11.7, -7.4, -4.3], "optB88-vdW": [1.45, 1.99, -7.7, -4.1, -1.5], "RPBE": [1.68, 2.19, -9.9, -5.8, -3.0], "bonds_at_the_saddle": "Hf–C 3.37 Å", "log10_prefactor": 13.4}, {"step": "C2* + H* → CHC*", "times": "8/7", "rev-vdW-DF2": [-0.2, 0.82, 4.8, 6.3, 7.4], "r²SCAN+rVV10": [-0.22, 0.89, 4.1, 5.7, 6.9], "optB88-vdW": [-0.2, 0.8, 5.0, 6.5, 7.5], "RPBE": [-0.35, 0.82, 4.8, 6.3, 7.4], "bonds_at_the_saddle": "C–H 1.87 Å", "log10_prefactor": 13.5}, {"step": "CH3* + H* → CH4*", "times": "2/7", "rev-vdW-DF2": [-0.56, 0.55, 8.2, 9.2, 10.0], "r²SCAN+rVV10": [-0.59, 0.57, 8.0, 9.0, 9.8], "optB88-vdW": [-0.64, 0.49, 8.8, 9.7, 10.4], "RPBE": [-0.9, 0.29, 10.9, 11.5, 11.9], "bonds_at_the_saddle": "C–H 1.72 Å", "log10_prefactor": 14.1}, {"step": "CH4* → CH4(g)", "times": "2/7", "rev-vdW-DF2": [0.3, 0.3, 11.5, 11.9, 12.1], "r²SCAN+rVV10": [0.36, 0.36, 10.8, 11.3, 11.6], "optB88-vdW": [0.32, 0.32, 11.3, 11.7, 12.0], "RPBE": [-0.07, 0.0, 13.0, 13.1, 13.1], "log10_prefactor": 14.5}, {"step": "C* + H* → CH*", "times": "5/7", "rev-vdW-DF2": [-0.78, 0.92, 3.6, 5.3, 6.5], "r²SCAN+rVV10": [-0.95, 0.89, 3.9, 5.5, 6.6], "optB88-vdW": [-0.75, 0.98, 3.0, 4.8, 6.0], "RPBE": [-1.01, 0.77, 5.2, 6.6, 7.6], "bonds_at_the_saddle": "C–H 1.79 Å", "log10_prefactor": 13.3}, {"step": "CHC* + CH* → CHCHC*", "times": "8/7", "rev-vdW-DF2": [-0.7, 0.97, 2.8, 4.6, 5.9], "r²SCAN+rVV10": [-0.64, 1.12, 1.2, 3.3, 4.8], "optB88-vdW": [-0.69, 0.97, 2.8, 4.6, 5.9], "RPBE": [-0.67, 0.95, 3.0, 4.8, 6.1], "bonds_at_the_saddle": "C–C 2.09 Å", "log10_prefactor": 13.2}, {"step": "CHCHC* + CH* → CHCHCHC*", "times": "1/7", "rev-vdW-DF2": [-0.25, 1.06, 1.4, 3.4, 4.8], "r²SCAN+rVV10": [-0.22, 1.21, -0.2, 2.1, 3.7], "optB88-vdW": [-0.21, 1.07, 1.3, 3.3, 4.7], "RPBE": [-0.33, 1.11, 0.9, 3.0, 4.5], "bonds_at_the_saddle": "C–C 2.10 Å", "log10_prefactor": 12.7}, {"step": "CHCHCHC* + CH* → CHCHCHCHC*", "times": "1/7", "rev-vdW-DF2": [-0.11, 1.0, 2.1, 3.9, 5.2], "r²SCAN+rVV10": [-0.07, 1.06, 1.5, 3.4, 4.8], "optB88-vdW": [-0.1, 1.01, 1.9, 3.8, 5.1], "RPBE": [-0.13, 1.05, 1.5, 3.5, 4.8], "bonds_at_the_saddle": "C–C 2.24 Å", "log10_prefactor": 12.7}, {"step": "CHCHCHCHC* → cyclo[CCHCHCHCH]*", "times": "1/7", "rev-vdW-DF2": [-0.33, 1.51, -2.8, 0.0, 2.0], "r²SCAN+rVV10": [-0.29, 1.62, -4.0, -1.0, 1.1], "optB88-vdW": [-0.33, 1.51, -2.8, 0.0, 2.0], "RPBE": [-0.52, 1.41, -1.7, 0.9, 2.7], "bonds_at_the_saddle": "C–C 2.06 Å", "log10_prefactor": 13.3}, {"step": "cyclo[CCHCHCHCH]* + H* → (Cp)*", "times": "1/7", "rev-vdW-DF2": [-0.02, 1.36, -0.8, 1.7, 3.4], "r²SCAN+rVV10": [0.01, 1.5, -2.4, 0.4, 2.4], "optB88-vdW": [-0.13, 1.38, -1.0, 1.5, 3.3], "RPBE": [-0.35, 1.33, -0.5, 2.0, 3.7], "bonds_at_the_saddle": "C–H 1.59 Å", "log10_prefactor": 13.6}, {"step": "(Cp)* + H* → CpH*", "times": "8/7", "rev-vdW-DF2": [0.66, 1.05, 1.0, 3.0, 4.5], "r²SCAN+rVV10": [0.66, 1.11, 0.4, 2.6, 4.1], "optB88-vdW": [0.71, 1.07, 0.8, 2.9, 4.3], "RPBE": [0.77, 1.0, 1.6, 3.5, 4.9], "bonds_at_the_saddle": "C–H 1.13 Å", "log10_prefactor": 12.3}, {"step": "CpH* → CpH(g)", "times": "8/7", "rev-vdW-DF2": [1.17, 1.17, 5.9, 7.9, 9.4], "r²SCAN+rVV10": [1.24, 1.24, 5.1, 7.3, 8.8], "optB88-vdW": [1.12, 1.12, 6.3, 8.3, 9.7], "RPBE": [-0.08, 0.0, 13.0, 13.1, 13.1], "log10_prefactor": 18.2}, {"step": "Hf* → Hf(s)", "reaction_energy_eV": {"rev-vdW-DF2": -1.46, "r²SCAN+rVV10": -1.71, "optB88-vdW": -1.49, "RPBE": -1.51}}, {"step": "1/2 Hf(s) + Si* → 1/2 HfSi2(s)", "times": "2", "reaction_energy_eV": {"rev-vdW-DF2": -0.97, "r²SCAN+rVV10": -1.07, "optB88-vdW": -0.96, "RPBE": -0.96}}, {"step": "HfSi2(s) → HfSi(s) + Si*", "reaction_energy_eV": {"rev-vdW-DF2": 0.21, "r²SCAN+rVV10": 0.19, "optB88-vdW": 0.21, "RPBE": 0.19}}]}]}, "competing_reactions": {"fastest_steps_of_each_reactant_and_ligand": {"HfCpCl3*": [{"step": "HfCpCl3* → HfCpCl2* + Cl*", "values": "as above"}, {"step": "HfCpCl3* → HfCl3* + (Cp)*", "note": "Its top is the highest of several saddles.", "rev-vdW-DF2": [-0.05, 0.75, 6.0, 7.3, 8.2], "r²SCAN+rVV10": [-0.01, 0.83, 5.1, 6.6, 7.6], "optB88-vdW": [-0.06, 0.71, 6.4, 7.6, 8.5], "RPBE": [-0.31, 0.82, 5.2, 6.6, 7.6], "bonds_at_the_saddle": "Hf–C 3.24 Å", "log10_prefactor": 13.8}, {"step": "HfCpCl3* → Hf(cyclo[CCHCHCHCH])Cl3* + H*", "rev-vdW-DF2": [0.04, 0.96, 4.8, 6.3, 7.3], "r²SCAN+rVV10": [0.12, 0.91, 5.2, 6.6, 7.6], "optB88-vdW": [0.15, 0.95, 4.8, 6.3, 7.3], "RPBE": [0.54, 0.89, 5.5, 6.8, 7.8], "bonds_at_the_saddle": "C–H 1.59 Å", "log10_prefactor": 14.7}, {"step": "HfCpCl3* → HfCpCl3(g)", "rev-vdW-DF2": [2.38, 2.38, -5.5, -1.2, 1.7], "r²SCAN+rVV10": [2.48, 2.48, -6.5, -2.1, 0.9], "optB88-vdW": [2.4, 2.4, -5.7, -1.4, 1.5], "RPBE": [0.47, 0.47, 13.0, 13.1, 13.1], "log10_prefactor": 19.7}], "SiH3CH3*": [{"step": "SiH3CH3* → SiH2CH3* + H*", "values": "as above"}, {"step": "SiH3CH3* → SiH3CH3(g)", "rev-vdW-DF2": [1.26, 1.26, 3.7, 5.9, 7.5], "r²SCAN+rVV10": [1.35, 1.35, 2.7, 5.1, 6.8], "optB88-vdW": [1.2, 1.2, 4.3, 6.5, 7.9], "RPBE": [0.49, 0.49, 11.9, 12.7, 13.1], "log10_prefactor": 17.0}, {"step": "SiH3CH3* → SiH3* + CH3*", "rev-vdW-DF2": [0.5, 1.12, 1.0, 3.0, 4.4], "r²SCAN+rVV10": [0.51, 1.16, 0.5, 2.6, 4.1], "optB88-vdW": [0.6, 1.18, 0.3, 2.4, 3.9], "RPBE": [0.77, 1.29, -0.9, 1.5, 3.1], "bonds_at_the_saddle": "C–Si 2.12 Å", "log10_prefactor": 12.8}], "(Cp)*": [{"step": "(Cp)* → cyclo[CCHCHCHCH]* + H*", "rev-vdW-DF2": [0.02, 1.38, -0.3, 1.9, 3.5], "r²SCAN+rVV10": [-0.01, 1.49, -1.5, 0.9, 2.7], "optB88-vdW": [0.13, 1.5, -1.7, 0.8, 2.6], "RPBE": [0.35, 1.67, -3.5, -0.7, 1.3], "bonds_at_the_saddle": "C–H 1.59 Å", "log10_prefactor": 14.0}]}, "the_precursor_alone": {"about": "One dose and purge of the precursor on the clean face at 400 °C, in rev-vdW-DF2's simulation.", "gases_given_off_less_taken_up_per_nm2": {"HfCpCl3(g)": -3.5, "HfCl4(g)": 2.7, "H2(g)": 2.3, "C2H2(g)": 0.12}, "left_on_each_nm2": {"CHCHCHC*": 1.5, "Hf(cyclo[CCHCHCHCH])*": 0.89, "cyclo[CCHCHCHCH]*": 0.82, "CHCHC*": 0.75, "C2*": 0.28, "Si*": 0.06}, "one_of_its_routes": "HfCpCl3(g) → 3/4 HfCl4(g) + 1/4 Hf(cyclo[CCHCHCHCH])* + 3/4 cyclo[CCHCHCHCH]* + 1/2 H2(g)", "steps": [{"step": "HfCpCl3(g) → HfCpCl3*", "values": "as above"}, {"step": "HfCpCl3* → HfCpCl2* + Cl*", "times": "1/4", "values": "as above"}, {"step": "HfCpCl3* → Hf(cyclo[CCHCHCHCH])Cl3* + H*", "times": "3/4", "values": "as above"}, {"step": "Hf(cyclo[CCHCHCHCH])Cl3* → HfCl3* + cyclo[CCHCHCHCH]*", "times": "3/4", "rev-vdW-DF2": [-0.07, 0.32, 9.3, 9.9, 10.3], "r²SCAN+rVV10": [-0.15, 0.34, 9.1, 9.7, 10.2], "optB88-vdW": [-0.08, 0.28, 9.7, 10.2, 10.6], "RPBE": [-0.49, 0.08, 11.8, 12.0, 12.1], "bonds_at_the_saddle": "Hf–C 3.92 Å", "log10_prefactor": 12.7}, {"step": "HfCpCl2* → HfCpCl* + Cl*", "times": "1/4", "values": "as above"}, {"step": "HfCpCl* → Hf(Cp)* + Cl*", "times": "1/4", "values": "as above"}, {"step": "Hf(Cp)* → Hf(cyclo[CCHCHCHCH])* + H*", "times": "1/4", "values": "as above"}, {"step": "HfCl3* + Cl* → HfCl4*", "times": "3/4", "rev-vdW-DF2": [-0.08, 0.32, 8.3, 8.9, 9.3], "r²SCAN+rVV10": [-0.07, 0.35, 7.9, 8.5, 9.0], "optB88-vdW": [-0.05, 0.33, 8.2, 8.8, 9.2], "RPBE": [0.21, 0.66, 4.7, 5.9, 6.7], "bonds_at_the_saddle": "Hf–Cl 3.12 Å", "log10_prefactor": 11.6}, {"step": "HfCl4* → HfCl4(g)", "times": "3/4", "rev-vdW-DF2": [2.69, 2.69, -10.3, -5.5, -2.2], "r²SCAN+rVV10": [2.87, 2.87, -12.2, -7.1, -3.5], "optB88-vdW": [2.71, 2.71, -10.5, -5.6, -2.3], "RPBE": [1.09, 1.09, 6.8, 8.6, 9.8], "log10_prefactor": 18.2}, {"step": "2 H* → H2*", "times": "1/2", "rev-vdW-DF2": [0.09, 0.67, 6.5, 7.7, 8.6], "r²SCAN+rVV10": [0.1, 0.71, 6.1, 7.4, 8.3], "optB88-vdW": [0.05, 0.66, 6.6, 7.8, 8.6], "RPBE": [-0.03, 0.62, 7.1, 8.2, 9.0], "bonds_at_the_saddle": "H–H 1.29 Å", "log10_prefactor": 13.6}, {"step": "H2* → H2(g)", "times": "1/2", "rev-vdW-DF2": [0.38, 0.38, 11.0, 11.6, 11.9], "r²SCAN+rVV10": [0.44, 0.44, 10.4, 11.1, 11.5], "optB88-vdW": [0.37, 0.37, 11.2, 11.7, 12.1], "RPBE": [0.18, 0.18, 13.0, 13.1, 13.1], "log10_prefactor": 14.9}]}, "by_thermodynamics": {"about": "Each reactant's most favourable overall reaction by itself or with the film, whatever its rate, among the calculated solids and this network's gases, by rev-vdW-DF2's free energy at 300 °C.", "HfCpCl3": {"reaction": "19/2 HfSi(s) + HfCpCl3(g) → 19/4 HfSi2(s) + 5 HfC(s) + 3/4 HfCl4(g) + 5/2 H2(g)", "electronic energy, and free energy at 200, 300 and 400 °C with each gas at 1 bar, in eV": {"rev-vdW-DF2": [-2.55, -4.45, -4.69, -4.94], "r²SCAN+rVV10": [-2.23, -4.13, -4.37, -4.62], "optB88-vdW": [-2.9, -4.8, -5.04, -5.3], "RPBE": [-0.6, -2.5, -2.74, -3.0]}, "agreement": "The functionals agree on the sign at 300 °C, where they differ by up to 2.30 eV, or 55% of its mean size."}, "SiH3CH3": {"reaction": "3 HfSi(s) + SiH3CH3(g) → 2 HfSi2(s) + HfC(s) + 3 H2(g)", "electronic energy, and free energy at 200, 300 and 400 °C with each gas at 1 bar, in eV": {"rev-vdW-DF2": [-0.06, -1.36, -1.55, -1.76], "r²SCAN+rVV10": [0.24, -1.06, -1.26, -1.46], "optB88-vdW": [0.0, -1.3, -1.49, -1.7], "RPBE": [0.7, -0.6, -0.8, -1.0]}, "agreement": "The functionals agree on the sign at 300 °C, where they differ by up to 0.75 eV, or 59% of its mean size."}}, "decomposition_in_the_gas": {"method": "Single points in Gaussian bases in our DFT code, on PBE0-D3(BJ) structures, for the single steps that a search with the learned potential OrbMol-v2 found likeliest. Saddles have transition-state theory's rates, and bonds that break without one a ceiling, from rejoining at every collision. The rates are for 10 Pa of the vapour in 100 Pa of N2, and are forward ones alone, so less is lost where the products rejoin. Surfaces, chains and routes of several steps aren't counted, and can be far faster. Against 5 measured rates of silanes' and aluminium alkyls' eliminations at high pressure, the rates were off by a mean factor of 18.1 in ωB97M-V, 19.8 in PBE0-D3(BJ) and 86.0 in r²SCAN-D4. As free-energy barriers, in ωB97M-V, 8 differences between them of over 0.2 eV (0.68 on average) were 29% off, and 100% had the right sign. So ωB97M-V missed our pass mark (tenfold, with differences under 50% off and 85% right in sign). No transition metal's rate was checked, nor the slowing at low pressure. These rates aren't in the simulation.", "HfCpCl3": {"fastest_at_400_°C": "HfCpCl3 → HfCl3 + Cp", "log10 of a ceiling on the calculated channels' forward rate per second at 200, 300 and 400 °C": {"ωB97M-V": [-28.7, -20.4, -14.6], "PBE0-D3(BJ)": [-27.5, -19.4, -13.7], "r²SCAN-D4": [-26.0, -18.2, -12.7], "ωB97M(2)": [-30.4, -21.8, -15.7], "CCSD(T)": [-29.0, -20.6, -14.7]}}, "SiH3CH3": {"fastest_at_400_°C": "SiH3CH3 → SiHCH3 + H2", "doubts": ["This molecule is one of the check's. At 915 °C and high pressure, ωB97M-V's rate for single molecules is 1.8 times too slow."], "log10 of the calculated channels' forward rate per second at 200, 300 and 400 °C": {"ωB97M-V": [-14.1, -9.2, -5.7], "PBE0-D3(BJ)": [-12.9, -8.2, -4.9], "r²SCAN-D4": [-12.6, -7.9, -4.7], "ωB97M(2)": [-15.1, -10.0, -6.4], "CCSD(T)": [-14.6, -9.5, -6.0]}}}}, "simulated_growth": {"about": "Simulated every 25 °C. Growth is the metal's atoms a nm² in the last cycle, and counts from 0.15. It's unlimited, as in chemical vapour deposition, if it's over 30 or if a dose of the precursor by itself still deposits over a quarter as much after 200 to 1,900 s of it, on the shared steps, which lack any traps or routes that this cycle's add. That deposit may then still be changing, by tenfold or more. What one reactant deposits otherwise is named at about that share, and etching is a net loss of the metal. Such rates assume an endless supply of gas. Self-limited growth needn't be saturated, since the cycle may clear the residues that stop a reactant by itself. A window is where growth is self-limited, the metal's share of the deposit is within 9 at.% of the film's, the precursor doesn't go on depositing with its residues, and no foreign solid is named. One is named only if it's favoured at the end of every dose (in unlimited growth, of the precursor's), among the elements and the incomplete set of compounds, nearly all binary, that were calculated. The face also has to hold over one atom a nm² of each of its foreign elements, even if only in whole ligands, so a solid may be favoured within a window too. Of several, the one that gains most for each of its atoms is named, though another may be more stable. All four functionals put every checked deposition from a halide, a carbonyl or RuO4 too far uphill, by about half of its enthalpy's mean size, so a lack of growth, or etching, may be false even where they agree.", "doubt": "The precursor's carbon has no sink in the model's main runs, so any that stays shuts the face, and limits the growth by assumption. A lack of deposition by the precursor alone, or a window's upper end, is therefore no sign that it's stable. In the other limit, if its carbon can also become graphite with no barrier, which may be too easy, the precursor alone first goes on depositing at 575 °C in rev-vdW-DF2. Only bare C atoms and chains become graphite, so any other fragments can jam the face, and delay that by over 100 K.", "rev-vdW-DF2": {"outcomes": {"50 to 650 °C": "no growth of HfSi, with solid SiC favoured"}, "°C": [100, 150, 200, 250, 300, 350, 400], "Hf in a cycle": [0, 0, 0, 0, 0, 0, 0], "Si in a cycle": [0, 0, 0, 0, 0, 0, 0], "Hf from the precursor alone, with no sink for its carbon": [0, 0, 0, 0, 0, 0, 0], "Hf from the precursor alone, if its residues can form solids, and its carbon graphite, with no barrier": [0, 0, 0, 0, 0, 0, 0], "still_changing_in_the_last_cycle": "550 °C", "C left in broken ligands by its first dose": [4.7, 5.9, 7.2, 7.6, 9.2, 14, 18], "at_400_°C_where_the_cycles_give_no_growth": {"left_on_each_nm2": {"Si*": 15, "C2*": 5.2, "Hf(cyclo[CCHCHCHCH])*": 1.0}, "most_limiting_step": "The face is still slowly filling with C, of which the doses remove less than they bring."}}, "r²SCAN+rVV10": {"outcomes": {"50 to 650 °C": "no growth of HfSi, with solid SiC favoured"}, "°C": [100, 150, 200, 250, 300, 350, 400], "Hf in a cycle": [0, 0, 0, 0, 0, 0, 0], "Si in a cycle": [0, 0, 0, 0, 0, 0, 0], "Hf from the precursor alone, with no sink for its carbon": [0, 0, 0, 0, 0, 0, 0], "Hf from the precursor alone, if its residues can form solids, and its carbon graphite, with no barrier": [0, 0, 0, 0, 0, 0, 0], "still_changing_in_the_last_cycle": "650 °C", "C left in broken ligands by its first dose": [4.6, 4.8, 6.2, 7.2, 7.4, 8.2, 12], "at_400_°C_where_the_cycles_give_no_growth": {"left_on_each_nm2": {"Si*": 15, "C2*": 4.6, "Hf(cyclo[CCHCHCHCH])*": 0.78, "CHCHC*": 0.63}, "most_limiting_step": "Hf(Cp)* → Hf* + (Cp)*, in the dose and purge of SiH3CH3. Its barrier on the bare face is 2.36 eV. Made ten times faster both ways, it raises the growth a few cycles later from 8e-08 to 5.4e-07, the most of 30 tried that pile up no residue. Over the last 20 of 200 more cycles the mean growth is 2.1e-07 with that haste, and 4.7e-08 without. It makes a bare adatom, which real growth may not need."}}, "optB88-vdW": {"outcomes": {"50 to 525 °C": "no growth of HfSi, with solid SiC favoured", "550 to 575 °C": "no growth of HfSi, with solid C favoured", "600 to 650 °C": "no growth of HfSi, with solid SiC favoured"}, "°C": [100, 150, 200, 250, 300, 350, 400], "Hf in a cycle": [0, 0, 0, 0, 0, 0, 0], "Si in a cycle": [0, 0, 0, 0, 0, 0, 0], "Hf from the precursor alone, with no sink for its carbon": [0, 0, 0, 0, 0, 0, 0], "Hf from the precursor alone, if its residues can form solids, and its carbon graphite, with no barrier": [0, 0, 0, 0, 0, 0, 0], "still_changing_in_the_last_cycle": "600 to 650 °C", "C left in broken ligands by its first dose": [4.6, 5.3, 7.1, 7.3, 7.7, 9.8, 16], "at_400_°C_where_the_cycles_give_no_growth": {"left_on_each_nm2": {"Si*": 15, "C2*": 5.1, "Hf(cyclo[CCHCHCHCH])*": 0.96}, "most_limiting_step": "The face is still slowly filling with C, of which the doses remove less than they bring."}}, "RPBE": {"outcomes": {"50 °C": "no growth of HfSi", "75 °C": "no growth of HfSi, with solid SiC favoured", "100 to 200 °C": "no growth of HfSi", "225 to 650 °C": "no growth of HfSi, with solid SiC favoured"}, "°C": [100, 150, 200, 250, 300, 350, 400], "Hf in a cycle": [0, 0, 0, 0, 0, 0, 0], "Si in a cycle": [0, 0, 0, 0, 0, 0, 0], "Hf from the precursor alone, with no sink for its carbon": [0, 0, 0, 0, 0, 0, 0], "Hf from the precursor alone, if its residues can form solids, and its carbon graphite, with no barrier": [0, 0, 0, 0, 0, 0, 0], "C left in broken ligands by its first dose": [0, 0, 0, 0, 0.0069, 0.025, 0.041], "at_400_°C_where_the_cycles_give_no_growth": {"left_on_each_nm2": {"Si*": 15, "C2*": 0.93}, "most_limiting_step": "None was confirmed. Making HfCl* → Hf* + Cl* ten times faster both ways raises the growth a few cycles later from 0.00086 to 0.0028, the most of 2 tried that pile up no residue, but that gain fades. Over the last 20 of 200 more cycles the mean growth is 0.00056 with that haste, and 0.00057 without. No other step was followed so long."}}, "rev-vdW-DF2, if every adsorbate crowds every other": {"50 °C": "no growth of HfSi, with solid SiC favoured", "75 to 525 °C": "no growth of HfSi, with solid C favoured", "550 to 650 °C": "no growth of HfSi"}, "rev-vdW-DF2, if a metal atom can join or leave the film with one halogen, as at a kink": {"50 to 650 °C": "no growth of HfSi, with solid SiC favoured"}}, "one_simulated_cycle": {"about": "Cycle 100 of rev-vdW-DF2's simulation at 400 °C, on each nm². Only the largest amounts are given.", "doses": [{"dose": "HfCpCl3", "gases_given_off_less_taken_up": {}, "left_after_its_purge": {"Si*": 15, "C2*": 5.2, "Hf(cyclo[CCHCHCHCH])*": 1.0}, "change_in_solids": {}}, {"dose": "SiH3CH3", "gases_given_off_less_taken_up": {}, "left_after_its_purge": {"Si*": 15, "C2*": 5.2, "Hf(cyclo[CCHCHCHCH])*": 1.0}, "change_in_solids": {}}]}, "simulated_window_up_to_400_°C": {"rev-vdW-DF2": "none", "r²SCAN+rVV10": "none", "optB88-vdW": "none", "RPBE": "none", "agreement": "No functional has one.", "rev-vdW-DF2, if every adsorbate crowds every other": "none", "rev-vdW-DF2, if the steps whose tops weren't found have no barrier": "none", "rev-vdW-DF2, if a metal atom can join or leave the film with one halogen, as at a kink": "none"}}